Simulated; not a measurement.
{"formula": "K2O2", "space_group": "Cmce", "property": "relaxed structure and formation energy", "method": {"name": "r²SCAN", "program": "dft", "known_error": "On oxides and halides in our tests, it missed measured formation enthalpies by 0.07 eV per atom and volumes by 1% on average. Its competing phases and elements may have used one too. Put on one zero, their energies agreed within 0.13 meV per atom in nine of ten, but about one magnetic run in fifty ended in another state."}, "notes": ["A learned potential took the relaxation's first steps, and DFT finished it. No distortion of lower symmetry was looked for, except any that an order of spins or orbitals brings, so the crystal may be unstable against one.", "The hull is built from a list of measured and predicted phases of these elements, in the same method. Most of those were relaxed by a learned potential and then loosely by DFT, which in a few left the potential's cell as it was.", "The formation energy is relative to bcc K and O₂ molecules.", "The gap in r²SCAN is typically 20 to 30% too narrow, by our tests."], "structure": {"cell": {"a": 6.694, "b": 6.961, "c": 6.45}, "sites": [["K", "8e", 0.25, 0.159, 0.25], ["O", "8f", 0, 0.0874, 0.5687]], "relaxed_in": "r²SCAN", "before_relaxation": {"source": "a measured one from the Crystallography Open Database", "space_group": "Cmce", "cell": {"a": 6.736, "b": 7.001, "c": 6.479}, "sites": [["K", "8e", 0.25, 0.16, 0.25], ["O", "8f", 0, 0.088, 0.566]]}}, "values": {"formation_energy_eV_per_atom": -1.18, "energy_above_hull_meV_per_atom": 0, "cohesive_energy_eV_per_atom": 3.03, "band_gap_eV": 2.95, "gap_is_direct": false, "least_direct_gap_eV": 3.02, "density_g_per_cm3": 2.44, "volume_Å3_per_atom": 18.78, "magnetic_order": "none", "dimensions_of_bonding": 3, "is_polar": false, "nearest_neighbours_Å": {"O–O": 1.51, "K–O": 2.67}, "neighbours": {"K": "6 O (2 at 2.67 and 4 at 2.70 Å)", "O": "1 O at 1.51 Å and 6 K (2 at 2.67 and 4 at 2.70 Å)"}, "shortest_distances_of_other_pairs_Å": {"K–K": 3.35}, "lowest_mixture_of_other_formulas": [{"formula": "K4(O2)3", "space_group": "R3c", "share_of_atoms": 0.625, "formation_energy_eV_per_atom": -1.043, "structure_is_by_analogy": true}, {"formula": "K2O", "space_group": "Fm-3m", "share_of_atoms": 0.375, "formation_energy_eV_per_atom": -1.167, "structure_is_from": "the Materials Project"}], "energy_above_that_mixture_meV_per_atom": -91}, "measured": ["Measured at an unlisted temperature: a = 6.736 Å, b = 7.001 Å and c = 6.479 Å (Wyckoff, Crystal Structures, volume 1, 1963; COD 9008989). The relaxed volume is 1.6% smaller. In the measured cell, the relaxed fractional coordinates put every atom within 0.02 Å of its measured place.", "The measured enthalpy of formation is −1.282 eV per atom, at room temperature, taken here to be of the form with space group Cmce (quoted by Friedrich et al., arXiv:1811.08952, 2018).", "The measured highest Raman-active phonon that isn't an LO mode is 762 cm⁻¹, at room temperature, by Raman scattering (quoted by Tian et al., arXiv:1901.06784, 2019).", "A measured enthalpy of formation is usually for about 298 K, and from the elements in their standard states. It includes zero-point motion and the heat that the compound and its elements take up from 0 K, which a calculated formation energy leaves out.", "Measured: density 2.4 g/cm³.", "Measured: formation enthalpy -495.8 kJ/mol, or -1.285 eV/atom (298 K).", "Measured: formation enthalpy -495.8 kJ/mol (298 K).", "Measured: volume 19.10 Å³/atom (diffraction)."], "notes_on_the_results": {"notes": ["Another structure of this formula, one built by analogy with a form of RbO, in space group Immm, is level with the crystal, and has nearly the same volume.", "The relaxed crystal is itself among the listed phases, one from the Materials Project, and the Materials Project or the COD lists a sample in its space group.", "No moments survive from a start with parallel spins.", "The band gap is indirect, from the zone-boundary point k = (0, 1, 0) to a point near k = (0, 0.31, 0). The least direct gap lies at a point near k = (0, 0.33, 0). Here k is in the reciprocal axes of the conventional cell."]}, "run_times": {"relaxation_and_ground_state": ["r²SCAN single point, 2 runs (8 atoms): 8 s (72 k-points, spin-polarised) and 8 s (256 k-points) on 4 vCPUs (AMD EPYC).", "r²SCAN relaxation (8 atoms, 72 k-points, 5 steps): 8 s on 4 vCPUs (AMD EPYC).", "r²SCAN single point with band energies, 2 runs (8 atoms, 72 k-points): 4 s (bands at 12 k-points) and 6 s (bands at 92 k-points) on 4 vCPUs (AMD EPYC).", "Together these used 2.3 vCPU-minutes."]}}